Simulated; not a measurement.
{"formula": "LaZnBiO", "space_group": "P4/nmm", "property": "relaxed structure and formation energy", "method": {"name": "r²SCAN", "program": "our DFT code", "known_error": "On compounds other than oxides and halides in our tests, it missed measured formation enthalpies by 0.06 eV per atom and volumes by 1.6% on average. Its competing phases and elements may have used any of our builds. Put on one zero, their energies agreed within 0.13 meV per atom in nine of ten, but about one magnetic run in fifty ended in another state."}, "notes": ["A learned potential took the relaxation's first steps, and DFT finished it. No distortion of lower symmetry was looked for, except any that an order of spins or orbitals brings, so the crystal may be unstable against one.", "The hull is built from a list of measured and predicted phases of these elements, in the same method. Most of those were relaxed by a learned potential and then loosely by DFT, which in a few left the potential's cell as it was.", "Without spin–orbit coupling, which lowers free atoms of Tl, Pb, Bi and Po, the cohesive energy is too high.", "Our list of phases has no other structure of this formula, so none was compared.", "Without spin–orbit coupling, the gap in r²SCAN of a compound of Pb, Bi or Po can be far wider than the real one, as it is in PbTe and Bi₂Te₃.", "With spin–orbit coupling a gap in r²SCAN is usually too narrow, so it needn't be nearer the real one than the gap without."], "caution": "Some of these results are doubtful; see the notes after them.", "structure": {"origin_choice": 2, "cell": {"a": 4.274, "c": 9.781}, "sites": [["La", "2c", 0.25, 0.25, 0.3839], ["Zn", "2a", 0.75, 0.25, 0], ["Bi", "2c", 0.25, 0.25, 0.8168], ["O", "2b", 0.75, 0.25, 0.5]], "relaxed_in": "r²SCAN", "before_relaxation": {"source": "a calculated one from the Alexandria database", "space_group": "P4/nmm", "origin_choice": 2, "cell": {"a": 4.302, "c": 9.862}, "sites": [["La", "2c", 0.25, 0.25, 0.3855], ["Zn", "2a", 0.75, 0.25, 0], ["Bi", "2c", 0.25, 0.25, 0.814], ["O", "2b", 0.75, 0.25, 0.5]]}}, "values": {"formation_energy_eV_per_atom": -1.823, "energy_above_hull_meV_per_atom": 7, "cohesive_energy_eV_per_atom": 4.45, "band_gap_eV": 0.21, "gap_is_direct": true, "least_direct_gap_eV": 0.21, "density_g_per_cm3": 7.98, "volume_Å3_per_atom": 22.33, "magnetic_order": "none", "formation_energy_with_spin_orbit_eV_per_atom": -1.806, "band_gap_with_spin_orbit_eV": 0.0, "states_at_fermi_level_with_spin_orbit_per_eV_per_atom": null, "dimensions_of_bonding": 3, "is_polar": false, "nearest_neighbours_Å": {"La–O": 2.42, "Zn–Bi": 2.79}, "neighbours": {"La": "4 O at 2.42 Å, 4 Bi at 3.60 Å and 4 La at 3.78 Å [1 more Bi at 4.23 Å]", "Zn": "4 Bi at 2.79 Å and 4 Zn at 3.02 Å", "Bi": "4 Zn at 2.79 Å and 4 La at 3.60 Å [1 more La at 4.23 Å]", "O": "4 La at 2.42 Å [OLa₄ tetrahedron, angles 103 to 124°]"}, "lowest_mixture_of_other_formulas": [{"formula": "La2BiO2", "space_group": "I4/mmm", "share_of_atoms": 0.625, "formation_energy_eV_per_atom": -2.928, "structure_is_from": "the Materials Project"}, {"formula": "Zn", "share_of_atoms": 0.25}, {"formula": "Bi", "share_of_atoms": 0.125}], "energy_above_that_mixture_meV_per_atom": 7}, "notes_on_the_results": {"notes": ["The values with spin–orbit coupling rest on a further run, with no atom moved. All the others leave it out. In our tests on six compounds, our DFT code and VASP differed by 0.01 eV per atom on average in the coupling's effect on the formation energy. Its states at the Fermi level have no value with spin–orbit coupling, since the mesh of k-points doesn't resolve so few.", "With a gap as narrow as this crystal's, r²SCAN can put the wrong valley lowest, as it does in Ge.", "Through its 4 O, La shares edges with 4 La, and corners with 4 La (La–O–La 124°). That count leaves out Zn and Bi.", "The formation energy is relative to double hcp La, hcp Zn, rhombohedral Bi and O₂ molecules.", "No moments survive from a start with parallel spins.", "The band gap is direct, at Γ.", "With spin–orbit coupling it has no gap, as the valence and conduction bands touch."]}, "run_times": {"relaxation_and_ground_state": ["The learned potential PET-MAD, first guess at the structure, which DFT may not use (8 atoms): 9 s on 4 vCPUs (AMD EPYC).", "Our DFT code, r²SCAN single point, 6 runs (8 atoms): from 6 s (64 k-points) to 11 s (256 k-points) on 4 vCPUs (AMD EPYC), summing to 51 s.", "Our DFT code, r²SCAN relaxation (8 atoms, 100 k-points, 5 steps): 14 s on 4 vCPUs (AMD EPYC).", "Our DFT code, r²SCAN single point with band energies, 3 runs (8 atoms, 128 k-points): from 9 s (bands at 3 k-points) to 21 s (bands at 91 k-points) on 4 vCPUs (AMD EPYC), summing to 40 s.", "Our DFT code, r²SCAN+SOC single point with band energies (8 atoms, 64 k-points, bands at 8 k-points): 16 s on 4 vCPUs (AMD EPYC).", "Our DFT code, r²SCAN+SOC single point with band energies (8 atoms, 64 k-points, with a search for the band edges over many further k-points): 27 s on 16 vCPUs (AMD EPYC).", "Our DFT code, r²SCAN+SOC single point with density of states (8 atoms, 147 k-points, 1,176-point k-mesh for the density of states): 66 s on 16 vCPUs (AMD EPYC).", "Together these used 33 vCPU-minutes."]}}